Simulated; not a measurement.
{"fragment": "Ni(cyclo[CCHCHCHCH])(CH2CHCH2)", "formula": "NiC8H9", "face": "Ni(111)", "about": "Part of a network of reactions for the thermal atomic layer deposition of Ni on itself. The slab was cut from the crystal at rev-vdW-DF2's lattice (a = 3.497 Å), and is 6.1 Å thick, with its lowest 50% of atoms held. It's a magnet in rev-vdW-DF2, with up to 0.7 μB on an atom, and the learned potentials that proposed its structures take no spin. In rev-vdW-DF2's tests of this slab with Cl, CO and an adatom, a finer k-mesh than the energies' moved an energy of adsorption by up to 0.01 eV (0.8%), a wider cell (where the site was the same) by 0.007 eV (0.4%), and more held layers by 0.01 eV (0.6%), where the percentages are of those energies' mean size. r²SCAN+rVV10 makes the clean slab a stronger magnet than rev-vdW-DF2 does (0.81 μB an atom against 0.65), and can stand apart on it: counted from CH₄ and H₂, it puts a C atom 0.48 eV higher, against at most 0.13 on the pure metals without spin.", "method": "Plane-wave PAW DFT. rev-vdW-DF2 made the structures and vibrations, from starts that learned potentials proposed, and r²SCAN+rVV10, optB88-vdW and RPBE are single points on those structures. optB88-vdW is close kin to rev-vdW-DF2, so their agreement shows little, and RPBE has no dispersion, so it binds large fragments too weakly. A star marks what is adsorbed. Each fragment is alone in its cell on a clean face, where a film that grows is crowded and rough. Energies are electronic, with no zero-point energy unless they say so. The slab is Ni64, with its lowest 32 atoms held, in a cell of 0.85 nm² by 25 Å, with a dipole correction. Its k-mesh is 2×2 shifted for structures and 3×3 shifted for energies, which are extrapolated from a Gaussian smearing of 0.2 eV. Each energy had a search for lower electronic states. rev-vdW-DF2's also tested for a magnet, and the other methods have spin only where it found one. Free molecules and solids were relaxed in rev-vdW-DF2 too, in cells and meshes of their own, and each method has one cutoff for them and the slab. Atoms count as bonded within 1.22 times the sum of their covalent radii plus 0.1 Å, and hollows of different stacking aren't told apart. Wavenumbers are with the slab held still, so by the reduced mass the stretch of a bond to one of its atoms is too low, by up to about half where that atom is much the lighter.", "search": "The learned potential PET-MAD relaxed 112 starts, which were made by docking it at random sites. It then tried 96 changes to the lowest. Another learned potential relaxed 144 more starts. DFT relaxed 5 of the proposed structures.", "known_errors": ["Against 9 binding energies of H, O and small molecules on Ru, Rh and Ir, derived from measurements, the mean absolute error was 0.33 eV (29% of the mean size) in rev-vdW-DF2, 0.49 (43%) in r²SCAN+rVV10, 0.33 (29%) in optB88-vdW and 0.29 (25%) in RPBE. In rev-vdW-DF2, all of them were too strong. RPBE's error is mostly that of NH₃ and two alkanes, which it binds too weakly or not at all. In rev-vdW-DF2, 7 differences between them of over 0.2 eV (0.61 on average) were 25% off, and 100% had the right sign. So rev-vdW-DF2 missed our pass mark (0.2 eV and 25%, with differences under 50% off and 85% right in sign). Trends between faces are barely tested. No measured case had a halogen, a precursor or a large ligand, or was on Mo or a compound.", "In all 26 whole reactions that were checked against tabulated enthalpies (of metal halides, carbonyls and RuO₄), all four methods put the way from the gaseous precursor to the film too far uphill, by a mean 1.6 to 1.9 eV a molecule (47% to 57% of the mean size). Their spread doesn't show this error, and how it's shared among the steps is unknown.", "A random 75 early fragments were searched again, about three times as hard and from another seed. In rev-vdW-DF2 that found a state over 0.1 eV lower (3% of a mean formation energy) in 6 of them, by at most 0.8 eV. The larger ones among them had had about 50 to 65 starts on PET-MAD, where later ones have 112."], "first_starts_that_became_something_else_on_PET-MAD": {"Ni(cyclo[CCCHCHCH])(CH2CHCH2)* + H*": 7, "Ni(cyclo[CCHCHCHCH])(CH2CHCH)* + H*": 4, "Ni(cyclo[C(CH2CHCH2)CHCHCHCH])*": 3, "Ni(cyclo[CCHCHCHCH])* + CH2CHCH2*": 2, "others": 6}, "formation_energy_eV": {"reaction": "Ni(solid) + 8 CH4(g) → Ni(cyclo[CCHCHCHCH])(CH2CHCH2)* + 11.5 H2(g)", "rev-vdW-DF2": 7.54, "r²SCAN+rVV10": 8.48, "optB88-vdW": 7.56, "RPBE": 10.38, "range": "2.84 eV, 33% of their mean size (0.94 eV without RPBE)", "signs": "agree"}, "in_rev-vdW-DF2": {"bonded": "Ni to 3 Ni; C to 1 Ni (×5)", "bonds_to_the_slab_Å": {"Ni1–Ni(s)": [2.39, 2.47, 2.52], "C10–Ni(s)": [2.06], "C11–Ni(s)": [2.04], "C13–Ni(s)": [2.07], "C15–Ni(s)": [2.07], "C17–Ni(s)": [1.97]}, "own_bonds_Å": {"Ni1–C2": 2.11, "Ni1–C5": 1.99, "C2–C5": 1.41, "Ni1–C7": 2.01, "C5–C7": 1.42, "Ni1–C10": 1.89, "C10–C11": 1.48, "C11–C13": 1.44, "C13–C15": 1.46, "C10–C17": 1.48, "C15–C17": 1.47}, "bader_charge_e": -0.37, "bader_charges_e": {"Ni1": 0.38, "C2": -0.16, "C5": -0.07, "C7": -0.12, "C10": -0.27, "C11": -0.13, "C13": -0.12, "C15": -0.13, "C17": -0.13}, "work_function_eV": {"clean": 5.33, "with_it": 4.09}, "d_band_centre_of_the_bonded_atoms_when_clean_eV": -1.46, "moment_of_the_cell_μB": {"clean": 41.45, "with_it": 40.17}, "largest_move_of_a_slab_atom_Å": 0.16, "wavenumbers_cm-1": "46 67 81 90 109 115 155 228 278 292 323 343 373 381 425 481 563 596 688 694 734 754 763 776 812 834 850 891 903 937 951 952 999 1007 1023 1088 1202 1204 1213 1238 1298 1313 1377 1448 1479 3011 3015 3026 3037 3038 3049 3086 3101 3114", "poses_and_their_eV_above_it_on_the_structures_mesh": [["Ni to 3 Ni; C to 1 Ni (×5)", 0.0], ["Ni to 3 Ni; C to 1 Ni (×5)", 0.05], ["Ni to 4 Ni; C to 1 Ni (×6); C to 3 Ni", 0.18], ["Ni to 3 Ni; C to 1 Ni (×6)", 0.23], ["Ni to 3 Ni; C to 1 Ni (×7); C to 2 Ni", 0.36]], "structure_Å": "Ni1 0.00 0.00 2.04; C2 -0.82 -1.77 2.84; H3 0.08 -2.37 2.98; H4 -1.68 -2.31 2.43; C5 -1.05 -0.61 3.61; H6 -2.07 -0.20 3.65; C7 0.04 0.18 4.04; H8 -0.14 1.15 4.51; H9 1.00 -0.29 4.27; C10 0.86 1.67 1.83; C11 2.29 2.01 1.95; H12 3.05 1.29 2.26; C13 2.44 3.44 2.06; H14 3.34 3.94 2.44; C15 1.12 4.06 2.05; H16 0.90 4.98 2.60; C17 0.14 2.96 1.95; H18 -0.85 3.04 2.40; Ni(s) -1.36 0.64 0.01; Ni(s) -0.09 -1.48 0.06; Ni(s) 1.14 0.68 0.05; Ni(s) 2.50 2.81 0.09; Ni(s) 1.14 4.92 0.16; Ni(s) -0.14 2.82 0.01"}, "notes_on_the_results": {"doubts": ["It has a ring that lies on the slab, and holds its Ni by only one carbon, so it's well on the way to splitting."]}, "run_times": ["a search for a fragment's poses with the learned potential PET-MAD (82 atoms): 1,574 s on 16 vCPUs (Intel Xeon).", "relaxations with a learned potential, and not DFT (82 atoms): 29 s on one shared H100.", "rev-vdW-DF2 relaxation of a slab, 6 runs (64 to 82 atoms): 78 to 711 s each on 16 vCPUs (AMD EPYC, Intel Xeon).", "rev-vdW-DF2 single point on a slab, with a search for lower electronic states, 3 runs (64 to 82 atoms): 123 to 417 s each on 16 vCPUs (AMD EPYC, Intel Xeon).", "r²SCAN+rVV10 single point on a slab, with a search for lower electronic states, 2 runs (64 to 82 atoms): 630 to 859 s each on 16 vCPUs (AMD EPYC, Intel Xeon).", "optB88-vdW single point on a slab, with a search for lower electronic states, 2 runs (64 to 82 atoms): 181 to 463 s each on 16 vCPUs (AMD EPYC, Intel Xeon).", "RPBE single point on a slab, with a search for lower electronic states, 2 runs (64 to 82 atoms): 156 to 187 s each on 16 vCPUs (AMD EPYC, Intel Xeon).", "rev-vdW-DF2 force constants of an adsorbate by finite differences in the DFT code, 3 runs (82 atoms): 812 to 1,172 s each on 16 vCPUs (AMD EPYC, Intel Xeon)."]}